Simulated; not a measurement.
{"material": "I4/mmm Y₂BiO₂(103) on Fm-3m Th(111)", "family": "joints between two conductors", "design": {"substrate": "Th", "film": "Y2BiO2", "fit": 1}, "method": "One abrupt interface between two stoichiometric slabs in vacuum, at 0 K, with the film strained to the substrate. Indices are on the axes of each space group's standard setting. Each crystal was relaxed beforehand in r²SCAN+rVV10 in VASP. The learned potential PET-MAD ranked its faces and endings, and with D3 chose the arrangement, and but for magnetic metals and some other magnets set the film's thinning and inner displacements and each slab's far face, which DFT holds as they are. r²SCAN+rVV10 in our DFT code (PAW, 480 eV, dipole correction) relaxed up to 6 Å on each side of the interface, and the same atoms of each slab alone, for up to three pairs of endings. The values are those of the pair with the highest work of separation less the cost of its two cuts, which is the potential's less what the bare slabs gain in DFT.", "check_against_measurements": {"summary": "The works were compared with published values for 30 pairs. The 6 pairs of solid elements, whose values rest on estimated surface energies, were 0.27 J/m² off (root mean square), but the 24 of a metal on a carbide, nitride or boride, mostly measured as liquid drops and then raised by 28% (the median by which the solid metals' calculated surface energies exceed their liquids' measured surface tensions), were 1.3 J/m² too high on average, and their differences hardly beat predicting none (1.15 against 1.26 J/m²). The work functions of 41 faces, nearly all of elements, were 0.31 eV off, and 0.11 eV too low on average. Works between other compounds, and the distance, are unchecked. About a fifth of the library was added after this comparison: most of its magnets, ordered alloys and semimetals, every crystal of over 24 atoms, and those with Pr, Nd or a noble gas.", "properties": {"work of separation": {"bar": "missed, with an error in a change of 1.18 J/m², against a bar of 0.45 and 1.44 for predicting no change", "least_change_taken_as_resolved": "1.45 J/m²"}, "contact potential": {"bar": "missed, with an error in a change of 0.41 eV, against a bar of 0.30 and 0.82 for predicting no change", "least_change_taken_as_resolved": "0.45 eV"}}}, "warnings": ["Nothing tests how far the two crystals would react in time, or whether this interface could be grown. Other faces, endings or oxygen contents can give very different values."], "caution": "Some of these results are doubtful; see the notes after them.", "substrate": {"formula": "Th", "space_group": "Fm-3m", "lattice_lengths_A": [5.022, 5.022, 5.022], "face": "(111)", "cells_in_the_ending": 1, "outer_planes_before_relaxing": "Th, Th at 2.9 Å", "bare_work_function_eV": 3.59}, "film": {"formula": "Y2BiO2", "space_group": "I4/mmm", "lattice_lengths_A": [3.855, 3.855, 13.401], "face": "(103)", "cells_in_the_ending": 1, "outer_planes_before_relaxing": "O, Y₂Bi at 0.7 Å, O at 1.5 Å, O at 2.9 Å", "on_the_relaxed_bare_face": "each element's outermost atom lies at a depth of 0.0 Å for O, 0.7 Å for Y and 0.7 Å for Bi", "note": "The lattice lengths are the unstrained crystal's, and the bare levels the strained film's.", "bare_work_function_eV": 3.58}, "fit": "4 cells of Y₂BiO₂(103) on 13 of Th(111), with [31-1] along [2-31], in 142.0 Å² and 132 atoms; the film is strained by +3.7% and +0.3% in the plane and −1.8% along its normal", "values": {"work_of_separation_J_per_m2": 1.47, "shortest_distance_across_A": 2.22, "contact_potential_eV": -0.02}, "standard_errors": {}, "definitions": {"work_of_separation_J_per_m2": "The energy to part the interface into two relaxed slabs, with the film still strained.", "shortest_distance_across_A": "The shortest distance between an atom of the substrate and one of the film.", "contact_potential_eV": "The film's work function less the substrate's, on the bare faces that join."}, "search": ["the learned potential PET-MAD, with D3's dispersion, relaxed 32 placings, and has a work of separation of 1.60 J/m² for this one", "Y₂BiO₂ ends, before relaxing and in one cell of its face, in O, Y₂Bi at 0.7 Å, O at 1.5 Å, O at 2.9 Å"], "other_endings": [], "bonding": "shortest distance across 2.22 Å (O–Th, the film's atom first); contacts within 1.17 times their covalent radii and 0.7 Å of both atoms' shortest: O–Th 3.5 per nm² at 2.22–2.74 Å, Bi–Th 9.2 per nm² at 3.21–3.86 Å, Y–Th 4.9 per nm² at 3.68–3.98 Å", "structure": {"cell_A": [[-1.776, 9.226, 0.0], [-14.204, -6.15, 0.0], [0.0, 0.0, 34.56]], "symbols": "Th Th Th Th Th Th Th Th Th Th Th Th Th Th Th Th Th Th Th Th Th Th Th Th Th Th Th Th Th Th Th Th Th Th Th Th Th Th Th Th Th Th Th Th Th Th Th Th Th Th Th Th O Y Bi Y O O Y Bi Y O O Y Bi Y O O Y Bi Y O O Y Bi Y O O Y Bi Y O O Y Bi Y O O Y Bi Y O O Y Bi Y O O Y Bi Y O O Y Bi Y O O Y Bi Y O O Y Bi Y O O Y Bi Y O O Y Bi Y O O Y Bi Y O", "substrate_atoms": 52, "positions_from_the_learned_potential_A": [[-8.88, -3.04, 6.81], [-10.65, -2.04, 9.56], [-12.23, -0.89, 12.27], [-13.25, -1.08, 15.25], [-10.65, 0.04, 6.81], [-12.43, 1.03, 9.56], [-14.08, 2.12, 12.35], [-15.62, 1.39, 15.21], [-7.1, 6.19, 6.81], [-7.1, -2.04, 9.56], [-8.74, -1.1, 12.35], [-9.85, -2.92, 15.44], [-7.1, 0.04, 6.81], [-8.88, 1.03, 9.56], [-10.59, 2.2, 12.29], [-10.32, 0.42, 15.07], [-8.88, 3.11, 6.81], [-10.65, 4.11, 9.56], [-10.79, -4.01, 12.42], [-12.31, 2.91, 15.22], [-3.55, 0.04, 6.81], [-5.33, 1.03, 9.56], [-7.19, 2.02, 12.36], [-7.13, -0.09, 15.18], [-5.33, 3.11, 6.81], [-7.1, 4.11, 9.56], [-9.0, 5.18, 12.65], [-8.64, 3.24, 15.63], [-14.2, -6.11, 6.81], [-1.78, 1.03, 9.56], [-3.51, 2.13, 12.32], [-2.77, 0.28, 15.38], [-1.78, 3.11, 6.81], [-3.55, 4.11, 9.56], [-5.38, 5.07, 12.43], [-5.35, 2.78, 15.12], [-3.55, 6.19, 6.81], [-5.33, 7.18, 9.56], [-5.05, -0.94, 12.64], [-7.5, 6.33, 15.46], [-12.43, 3.11, 6.81], [-12.43, -5.12, 9.56], [-14.27, -4.04, 12.46], [-13.33, -4.49, 15.54], [-12.43, -3.04, 6.81], [-14.2, -2.04, 9.56], [-1.68, 5.28, 12.39], [-2.06, 3.63, 15.24], [-14.2, 0.04, 6.81], [-1.78, 7.18, 9.56], [-3.44, 8.2, 12.37], [-4.33, 6.04, 15.5], [-9.98, -2.74, 27.75], [-12.08, -2.78, 27.05], [-11.45, 0.87, 27.02], [-10.93, 4.57, 26.96], [-11.25, -4.68, 26.31], [-10.77, 4.19, 24.83], [-12.87, 4.16, 24.08], [-10.49, -1.47, 24.14], [-13.48, 0.68, 24.18], [-12.03, 2.21, 23.43], [-13.25, 0.14, 22.01], [-11.82, 1.66, 21.28], [-9.21, -3.92, 21.22], [-12.39, -1.86, 21.45], [-10.95, -0.34, 20.63], [-12.11, -2.48, 19.27], [-10.73, -0.94, 18.53], [-10.47, 2.51, 18.19], [-11.27, -4.43, 18.67], [-9.82, -2.91, 17.71], [-13.53, -4.28, 27.75], [-1.43, 1.83, 27.05], [-15.0, -0.67, 27.02], [-14.48, 3.03, 26.96], [-0.6, -0.07, 26.31], [-14.32, 2.65, 24.83], [-2.22, 8.78, 24.08], [-14.04, -3.01, 24.14], [-2.82, 5.3, 24.18], [-1.38, 6.83, 23.43], [-2.61, 4.78, 21.99], [-15.34, 0.12, 21.28], [-14.77, 3.6, 21.23], [-1.78, 2.78, 21.41], [-14.48, -1.89, 20.64], [-1.54, 2.17, 19.21], [-14.2, -2.53, 18.56], [-13.52, 0.97, 17.94], [-0.73, 0.2, 18.59], [-13.36, -4.53, 17.8], [-2.88, 0.33, 27.75], [-4.98, 0.3, 27.05], [-4.34, 3.94, 27.02], [-3.83, 7.65, 26.96], [-4.15, -1.61, 26.31], [-3.67, 7.27, 24.83], [-5.77, 7.24, 24.08], [-3.38, 1.61, 24.14], [-6.38, 3.76, 24.18], [-4.93, 5.29, 23.43], [-6.18, 3.27, 21.98], [-4.71, 4.78, 21.27], [-2.53, -1.04, 21.17], [-5.33, 1.28, 21.35], [-3.87, 2.81, 20.56], [-5.15, 0.77, 19.11], [-3.62, 2.23, 18.46], [-2.43, 5.89, 18.1], [-4.35, -1.2, 18.44], [-2.82, 0.23, 17.68], [-6.43, -1.21, 27.75], [-8.53, -1.24, 27.05], [-7.9, 2.4, 27.02], [-7.38, 6.11, 26.96], [-7.7, -3.15, 26.31], [-7.22, 5.73, 24.83], [-9.32, 5.7, 24.08], [-6.93, 0.07, 24.14], [-9.93, 2.22, 24.18], [-8.48, 3.75, 23.43], [-9.72, 1.71, 22.0], [-8.29, 3.25, 21.28], [-5.8, -2.42, 21.18], [-8.85, -0.27, 21.39], [-7.44, 1.29, 20.57], [-8.6, -0.81, 19.16], [-7.26, 0.79, 18.46], [-6.41, 4.43, 18.0], [-7.74, -2.74, 18.51], [-6.39, -1.23, 17.43]], "relaxed_positions_A": [[-8.88, -3.04, 6.81], [-10.65, -2.04, 9.56], [-12.3, -1.07, 12.33], [-13.33, -0.84, 15.28], [-10.65, 0.04, 6.81], [-12.43, 1.03, 9.56], [-14.2, 2.06, 12.39], [-15.73, 1.43, 15.37], [-7.1, 6.19, 6.81], [-7.1, -2.04, 9.56], [-8.81, -1.13, 12.37], [-9.72, -3.07, 15.51], [-7.1, 0.04, 6.81], [-8.88, 1.03, 9.56], [-10.62, 2.06, 12.35], [-10.34, 0.28, 15.11], [-8.88, 3.11, 6.81], [-10.65, 4.11, 9.56], [-10.7, -4.15, 12.45], [-12.38, 2.78, 15.38], [-3.55, 0.04, 6.81], [-5.33, 1.03, 9.56], [-7.19, 1.99, 12.38], [-7.12, -0.08, 15.24], [-5.33, 3.11, 6.81], [-7.1, 4.11, 9.56], [-8.94, 5.15, 12.54], [-8.8, 3.25, 15.5], [-14.2, -6.11, 6.81], [-1.78, 1.03, 9.56], [-3.51, 2.07, 12.31], [-2.92, 0.3, 15.45], [-1.78, 3.11, 6.81], [-3.55, 4.11, 9.56], [-5.41, 5.08, 12.46], [-5.45, 2.87, 15.21], [-3.55, 6.19, 6.81], [-5.33, 7.18, 9.56], [-5.21, -1.0, 12.56], [-7.5, 6.29, 15.48], [-12.43, 3.11, 6.81], [-12.43, -5.12, 9.56], [-14.3, -4.05, 12.51], [-13.37, -4.44, 15.62], [-12.43, -3.04, 6.81], [-14.2, -2.04, 9.56], [-1.76, 5.3, 12.46], [-2.11, 3.64, 15.23], [-14.2, 0.04, 6.81], [-1.78, 7.18, 9.56], [-3.51, 8.15, 12.43], [-4.36, 6.06, 15.57], [-10.02, -2.75, 27.82], [-12.11, -2.78, 27.12], [-11.48, 0.86, 27.08], [-10.97, 4.57, 27.03], [-11.29, -4.69, 26.37], [-10.8, 4.19, 24.9], [-12.9, 4.16, 24.14], [-10.52, -1.47, 24.21], [-13.51, 0.68, 24.25], [-12.06, 2.21, 23.5], [-13.28, 0.15, 22.07], [-11.85, 1.66, 21.33], [-9.27, -3.87, 21.31], [-12.42, -1.83, 21.48], [-10.99, -0.33, 20.67], [-12.15, -2.46, 19.31], [-10.75, -0.94, 18.55], [-10.47, 2.52, 18.25], [-11.31, -4.41, 18.73], [-9.82, -2.94, 17.77], [-13.57, -4.29, 27.82], [-1.46, 1.83, 27.12], [-15.03, -0.68, 27.08], [-14.52, 3.03, 27.03], [-0.63, -0.07, 26.37], [-14.36, 2.65, 24.9], [-2.25, 8.77, 24.14], [-14.07, -3.01, 24.21], [-2.86, 5.29, 24.25], [-1.41, 6.82, 23.5], [-2.65, 4.79, 22.05], [-15.37, 0.13, 21.34], [-14.84, 3.62, 21.3], [-1.82, 2.8, 21.45], [-14.52, -1.89, 20.71], [-1.58, 2.2, 19.27], [-14.26, -2.47, 18.61], [-13.68, 0.99, 18.13], [-0.8, 0.24, 18.63], [-13.4, -4.49, 17.84], [-2.91, 0.33, 27.82], [-5.01, 0.29, 27.12], [-4.38, 3.94, 27.08], [-3.86, 7.64, 27.03], [-4.18, -1.61, 26.37], [-3.7, 7.26, 24.9], [-5.8, 7.23, 24.14], [-3.42, 1.6, 24.21], [-6.41, 3.75, 24.25], [-4.96, 5.28, 23.5], [-6.22, 3.29, 22.03], [-4.75, 4.8, 21.34], [-2.58, -0.97, 21.27], [-5.38, 1.32, 21.39], [-3.91, 2.82, 20.63], [-5.2, 0.8, 19.17], [-3.67, 2.28, 18.51], [-2.63, 5.85, 18.27], [-4.41, -1.17, 18.52], [-2.89, 0.24, 17.73], [-6.46, -1.21, 27.82], [-8.56, -1.25, 27.12], [-7.93, 2.4, 27.08], [-7.41, 6.1, 27.03], [-7.73, -3.15, 26.37], [-7.25, 5.72, 24.9], [-9.35, 5.7, 24.14], [-6.97, 0.06, 24.21], [-9.96, 2.22, 24.25], [-8.51, 3.75, 23.5], [-9.76, 1.72, 22.06], [-8.34, 3.27, 21.34], [-5.84, -2.33, 21.29], [-8.9, -0.24, 21.42], [-7.49, 1.32, 20.62], [-8.63, -0.8, 19.21], [-7.31, 0.84, 18.5], [-6.55, 4.45, 18.12], [-7.75, -2.72, 18.58], [-6.42, -1.2, 17.48]], "largest_force_eV_per_A": 0.073}, "notes_on_the_results": {"warnings": ["The joined cell has rearranged, moving an atom of Th in Th by 2.4 Å, and another search could end elsewhere."]}, "run_times": ["structure search with the learned potential PET-MAD and D3 (132 atoms): 240 s on 16 vCPUs (AMD EPYC).", "r²SCAN+rVV10 relaxation of a slab in our DFT code, 2 runs (80 to 132 atoms): 283 to 801 s each on 16 vCPUs (AMD EPYC, Intel Xeon).", "r²SCAN+rVV10 single point of a slab in our DFT code, 2 runs (80 to 132 atoms): 59 to 366 s each on 16 vCPUs (Intel Xeon).", "r²SCAN+rVV10 relaxation of a slab in our DFT code (52 atoms): 970 s on 16 vCPUs (AMD EPYC).", "r²SCAN+rVV10 single point of a slab in our DFT code (52 atoms): 200 s on 16 vCPUs (AMD EPYC)."]}